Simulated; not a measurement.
{"formula": "MgZn2O3", "space_group": "Imm2", "property": "point defect", "of": {"defect": "Mg on Zn's site"}, "method": {"name": "DD-RSH-CAM supercell at one k-point, with the atoms held where r²SCAN left them after a search in PBEsol, and corrected for its size", "program": "VASP 6.6.1, with our DFT code for the band gap and the permittivities, and pydefect 0.10.1 for the correction"}, "notes": ["Charges from +2 to −2 were calculated, in a supercell of 54 atoms whose images lie 9.6 Å apart. There, at one mean-value k-point, away from Γ, VASP relaxed 17 defect structures with PBEsol, and then, with r²SCAN, the best at each charge that the defect held. A relaxation stops, often at its first step in the second functional, once it is predicted to gain under 4 meV more in the first or 8 meV in the second, and that gain is counted. One that runs out of steps may have up to 50 meV left. The size correction (after Kumagai and Oba) uses a static permittivity of 7.5 to 7.8 by axis.", "An electron that might trap itself beside it wasn't sought. This Mg has no valence electron left to give once the defect's charge is 0, so at +2 the further holes are on the host's atoms. Only the nearest neighbours are listed, so longer bonds may be left out.", "In our tests on nine oxides of Zn, Cd or main-group metals, DD-RSH-CAM's gap was always wider than the measured one, by 0.7 eV on average. So this gap may be too wide, and levels may lie nearer one edge or both than is given.", "The remaining notes are on the crystal's structure and ground state.", "The gap of an oxide of Zn, Cd, In or tetravalent Sn in r²SCAN is often half the real one."], "caution": "Some of these results are doubtful; see the notes after them.", "structure": {"cell": {"a": 3.231, "b": 9.662, "c": 4.536}, "sites": [["Mg", "2a", 0, 0, 0], ["Zn", "4d", 0, 0.3333, 0.9961], ["O", "2b", 0, 0.5, 0.7443], ["O", "4d", 0, 0.1656, 0.7481]], "relaxed_in": "r²SCAN", "starting_structure": "a calculated one from the Alexandria database"}, "values": {"host_band_gap_eV": 4.91, "stable_charges": null, "transition_levels": [{"charges": "+2/0", "above_valence_band_eV": null, "below_conduction_band_eV": null}]}, "ground_state": {"method": "r²SCAN", "program": "our DFT code", "energy_above_hull_meV_per_atom": 47, "magnetic_order": "none"}, "notes_on_the_results": {"notes": ["VASP then ran DD-RSH-CAM on two of the defect's structures and on the perfect cell, with the atoms held. Those are the states that were stable in r²SCAN or might become so, and the hybrid hasn't tested any other charge. The valence-band top is the perfect cell's highest level, moved by r²SCAN's step from its k-point to the true top, and the gap of 4.9 eV is DD-RSH-CAM's by our DFT code. DD-RSH-CAM's share of exact exchange falls from 100% at short range to 27% at long range, which is the inverse of the crystal's electronic permittivity, and is half way between at 0.3 Å.", "As the Fermi level rises through the gap, the defect's charge seems to go from +2 to 0. (+2/0) isn't settled: at a charge of +1, no state was found that holds its electron, but with a calculated band mass of 0.27 free-electron masses that would be bound too tightly for a hydrogen-like model. Whatever that state's energy, the charges +2 and 0 cross 0.20 eV above the valence-band top and 4.71 eV below the conduction-band bottom. The charge of 0 may not be stable at all, since the state at a charge of +1 may lie lower. No negative state was found to be stable in the gap.", "Counting from the valence-band top, the study from r²SCAN's energies, in HSE06's gap of 3.2 eV, has no level in the gap.", "At a charge of 0, it has 4 O at 1.97 Å, where Zn had 4 O at 1.98 Å. At a charge of +2, it has 4 O at 1.89 to 2.00 Å, where Zn had 4 O at 1.98 Å, and lies 0.4 Å off the site, and 2 O atoms have moved 0.8 to 0.9 Å off their sites, and two O have formed a bond of 1.56 Å.", "At a charge of +2, DD-RSH-CAM leaves a force of 1.6 eV/Å, net of any in the perfect cell, on an atom, so that state might gain up to some tenths of an eV by relaxing."], "on_the_method": {"known_error": "This sort of defect wasn't checked systematically, but donors' levels deeper than 0.1 eV were 0.4 eV from measured ones on average, and anion vacancies' 0.2 eV."}}, "run_times": {"this_property": ["Our DFT code, r²SCAN DFPT permittivity and Born charges with their ground state (6 atoms, 192 k-points, further k-points of its own for the field's response): 43 s on 4 vCPUs (AMD EPYC).", "Our DFT code, RPA@r²SCAN dielectric matrix at one q-point with its ground state (6 atoms, 9 k-points, 635 empty bands, 150 eV screening cutoff): 15 s on 4 vCPUs (AMD EPYC).", "Our DFT code, DD-RSH-CAM single point (6 atoms, 135 k-points): 20 s on 16 vCPUs (AMD EPYC).", "Our DFT code, DD-RSH-CAM's screened stand-in single point with band energies (6 atoms, 135 k-points, bands at 1 k-point): 29 s on 16 vCPUs (AMD EPYC).", "Our DFT code, r²SCAN single point (6 atoms, 128 k-points): 6 s on 4 vCPUs (AMD EPYC).", "Our DFT code, HSE06 single point with band energies (6 atoms, 135 k-points, bands at 1 k-point): 20 s on 16 vCPUs (AMD EPYC).", "Our DFT code, r²SCAN single point with band energies (6 atoms, 243 k-points, bands at 4 k-points): 9 s on 4 vCPUs (AMD EPYC).", "Our DFT code, r²SCAN DFPT Γ-point phonons, permittivity and Born charges with their ground state (6 atoms, 192 k-points, further k-points of its own for the field's response): 48 s on 4 vCPUs (Intel Xeon 6975P-C).", "pydefect, finite-size charge corrections, 16 runs: 2 to 3 s each on 4 vCPUs, summing to 44 s.", "Its runs, timed or not, include those on the perfect crystal, and the semilocal search for the defect's structures."]}}